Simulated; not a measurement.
{"material": "HfO2 with Si on 6.25% of the cation sites, as a (001) film at +3% biaxial strain", "series": ["Fluorite oxides with 2 Si on cation sites, in a cell of 32 formula units, as a (001) film at +3% strain: the host changes", "HfO2 with 2 Si on cation sites, in a cell of 32 formula units, as a (001) film: the strain changes", "HfO2 with 2 X on cation sites, in a cell of 32 formula units, as a (001) film at +3% strain: the element X changes"], "method": "Plane-wave PAW DFT in our DFT code, with static nuclei, in a neutral periodic cell of 32 formula units, Hf30Si2O64. Structures were searched with the learned potential PET-MAD, which also proposed the steps, and relaxed on r²SCAN+rVV10's forces at the k-point (¼, ¼, ¼). Values in r²SCAN, PBEsol and LDA are each relaxed again in that functional, on its own lattice, and HSE06's are single points on the r²SCAN+rVV10 structures. Energies, gaps and charges are taken on four k-points that include Γ, after a search for lower electronic states, which also tries spin in the main method, and in the others if the gap is narrow. A gap is between the last filled and the first empty level there, a defect's included. The smooth cutoff is centred at 570 eV, or 510 eV in HSE06. The film is a bulk cell with no surfaces, whose plane is held at this strain from the same composition's stress-free polar phase (positive is tensile). It can stretch and shear out of that plane. The polar phase's long axis is a, its polar and spacer layers alternate along b, and its polar axis is c. Space groups are those of the pure oxides. Each phase was tested for a plateau by relaxing its atoms further, towards 0.001 eV/Å, and then its cell if they moved, and any fall of over 0.5 meV per formula unit was kept. The cations are in one fixed quasi-random arrangement. Coordinations are Hoppe's effective ones, with their weighted bond lengths. The search for the tetragonal phase leans against forms in which Hf and Zr lose their eighth bond, and of two searches for a sevenfold phase, one that keeps it whole is preferred to one that half collapses. Each rival phase is clamped to the same plane, in the lowest of the orientations that fit it best. The polar phase has the film's named orientation, and is listed again in its own lowest one, which is the fair match for its rivals. Lattices are in the first one's axes. The orientations that are tried follow the pure phase's shape and symmetry, so with dopants or vacancies an untried one can lie lower. The other methods keep the main one's orientations, which needn't be their lowest, as the functionals differ in how far they favour a denser one. A phase that wasn't found may last in an orientation that fits less well. Two cells' levels are lined up by the mean electrostatic potential at their O atoms. There is no vibrational, surface or interface energy.", "known_errors": ["The checks against measurements give mean differences, for r²SCAN+rVV10 unless another method is named. Our marks were set beforehand. A value's is in brackets, and changes between compositions or stresses have to be within 50% of their size, with 80% going the right way.", "The polar phase's lattice constants, against measured ones of HfO2 with Ce, Y or Zr and of ZrO2: 0.6% off on 16 values (mark 1%). This met our marks.", "The HSE06 gap, against a film of Hf0.5Zr0.5O2: 6% too high on 1 value (mark 10%). This met our marks.", "The tetragonal phase's energy over the monoclinic's at 0 K, against the heats of that change in hot HfO2 and ZrO2: 28% too high on 2 values (mark 30%); the change is 98% off. This missed our marks.", "Whether the dopants with which one lab found a high remanent polarisation (Y, La, Sr, Ba, Nd, Sm and Er) favour polar over monoclinic HfO2, at 6.25%, more than those with a low one (Al, Ga, In, Mg, Co and Ni): 42 of 42 pairs go the right way. This met our marks. The order within either group wasn't tested.", "Which way HfO2's phases move with more Y, Sr, Ba, Mg or Ce, against experiment: 5 of 6 go the right way. This met our marks. The wrong one is Mg's.", "Other dopants weren't checked, nor the effects of vacancies or strain.", "VASP's r²SCAN+rVV10 differs by 6% on 23 energies (of 36 meV per formula unit on average).", "In undoped crystals, on 33 energies (of 47 meV per formula unit on average), the differences from the RPA are 6% for r²SCAN+rVV10, 33% for r²SCAN, 13% for PBEsol, 35% for LDA and 50% for HSE06.", "A doped cell's stress-free phases are searched twice, the second time harder. So a lower form may remain.", "Another quasi-random arrangement of the dopants changed 84 energies between phases by 24% on average, and 28 meV per formula unit at most."], "doubts": ["Some of these results are doubtful; see the notes after them."], "energy_over_the_monoclinic_phase_meV_per_formula_unit": {"antipolar orthorhombic (Pbca)": {"r²SCAN+rVV10": 119.8, "r²SCAN": 143.5, "PBEsol": 133.2, "LDA": 120.4, "HSE06": 146.4, "methods_agree_on_the_sign": "yes"}, "tetragonal (P4₂/nmc)": {"r²SCAN+rVV10": 53.2, "r²SCAN": 57.4, "LDA": 61.2, "HSE06": 62.9, "methods_agree_on_the_sign": "yes among these, but there is no value in PBEsol"}, "non-polar orthorhombic (Pbcn)": {"r²SCAN+rVV10": 54.0, "r²SCAN": 47.6, "PBEsol": 69.1, "HSE06": 57.8, "methods_agree_on_the_sign": "yes among these, but there is no value in LDA"}}, "lowest_of_these": {"r²SCAN+rVV10": "monoclinic", "r²SCAN": "monoclinic", "PBEsol": "monoclinic", "LDA": "monoclinic", "HSE06": "monoclinic"}, "phases": {"polar orthorhombic (Pca2₁)": {"search": "PET-MAD relaxed 1 start, of which 0 kept this phase, and r²SCAN+rVV10 refined 1.", "not_found": "In r²SCAN+rVV10 it relaxed to a structure nearer to the monoclinic phase. It ended 0.19 Å rms from the pure monoclinic phase, with 0 atoms over 0.7 Å from its sites, and 25% of the way to the Pbcn phase. That end lies at +3.9 meV per formula unit from the monoclinic phase."}, "monoclinic (P2₁/c)": {"search": "PET-MAD relaxed 26 starts, of which 26 kept this phase, and r²SCAN+rVV10 refined 3.", "r²SCAN+rVV10": {"a_b_c_A": [5.428, 5.137, 5.06], "angles_deg": [90.3, 99.7, 90.0], "volume_per_cation_site_A3": 34.77, "by_element": {"Si": {"coordination": 4.4, "bond_A": 1.723, "bader_charge_e": 3.29}, "Hf": {"coordination": 6.4, "bond_A": 2.121, "bader_charge_e": 2.72}, "O": {"coordination": 3.0, "bond_A": 2.077, "bader_charge_e": -1.38}}, "mean_stress_in_the_plane_GPa": 5.4}, "r²SCAN": {"a_b_c_A": [5.457, 5.147, 5.073], "angles_deg": [90.3, 99.7, 90.0]}, "PBEsol": {"a_b_c_A": [5.423, 5.137, 5.061], "angles_deg": [90.3, 100.0, 90.0]}, "LDA": {"a_b_c_A": [5.363, 5.097, 5.015], "angles_deg": [90.3, 100.0, 90.0]}, "gap_eV": {"r²SCAN+rVV10": 4.64, "r²SCAN": 4.65, "PBEsol": 4.01, "LDA": 3.95, "HSE06": 5.79}}, "antipolar orthorhombic (Pbca)": {"search": "PET-MAD relaxed 17 starts, of which 17 kept this phase, and r²SCAN+rVV10 refined 1.", "r²SCAN+rVV10": {"a_b_c_A": [5.428, 5.137, 4.866], "volume_per_cation_site_A3": 33.92, "by_element": {"Si": {"coordination": 3.9, "bond_A": 1.679, "bader_charge_e": 3.26}, "Hf": {"coordination": 6.6, "bond_A": 2.148, "bader_charge_e": 2.73}, "O": {"coordination": 3.1, "bond_A": 2.088, "bader_charge_e": -1.38}}, "mean_stress_in_the_plane_GPa": 10.8}, "r²SCAN": {"a_b_c_A": [5.457, 5.147, 4.884]}, "PBEsol": {"a_b_c_A": [5.423, 5.137, 4.866]}, "LDA": {"a_b_c_A": [5.363, 5.097, 4.82]}, "gap_eV": {"r²SCAN+rVV10": 4.43, "r²SCAN": 4.45, "PBEsol": 3.85, "LDA": 3.8, "HSE06": 5.59}}, "tetragonal (P4₂/nmc)": {"search": "PET-MAD relaxed 17 starts, of which 15 kept this phase, and r²SCAN+rVV10 refined 1.", "r²SCAN+rVV10": {"a_b_c_A": [5.428, 5.137, 4.978], "angles_deg": [89.9, 83.2, 90.0], "volume_per_cation_site_A3": 34.47, "by_element": {"Si": {"coordination": 4.0, "bond_A": 1.678, "bader_charge_e": 3.31}, "Hf": {"coordination": 6.1, "bond_A": 2.119, "bader_charge_e": 2.73}, "O": {"coordination": 2.9, "bond_A": 2.065, "bader_charge_e": -1.38}}, "mean_stress_in_the_plane_GPa": 7.3, "rms_shift_from_the_pure_phase_A": 0.34, "share_of_Hf_and_Zr_with_eight_bonds_of_those_that_vacancies_allow": 0.0}, "r²SCAN": {"a_b_c_A": [5.457, 5.147, 5.03], "angles_deg": [90.1, 81.9, 90.0]}, "LDA": {"a_b_c_A": [5.363, 5.097, 4.934], "angles_deg": [89.9, 83.1, 90.0]}, "gap_eV": {"r²SCAN+rVV10": 4.86, "r²SCAN": 4.84, "LDA": 4.26, "HSE06": 6.06}}, "non-polar orthorhombic (Pbcn)": {"search": "PET-MAD relaxed 17 starts, of which 17 kept this phase, and r²SCAN+rVV10 refined 1.", "r²SCAN+rVV10": {"a_b_c_A": [5.428, 5.137, 4.929], "angles_deg": [90.3, 89.7, 90.0], "volume_per_cation_site_A3": 34.36, "by_element": {"Si": {"coordination": 5.4, "bond_A": 1.786, "bader_charge_e": 3.32}, "Hf": {"coordination": 5.9, "bond_A": 2.092, "bader_charge_e": 2.74}, "O": {"coordination": 2.8, "bond_A": 2.057, "bader_charge_e": -1.39}}, "mean_stress_in_the_plane_GPa": 1.4}, "r²SCAN": {"a_b_c_A": [5.457, 5.147, 4.948], "angles_deg": [90.4, 89.6, 90.0]}, "PBEsol": {"a_b_c_A": [5.423, 5.137, 4.929], "angles_deg": [90.4, 89.7, 90.0]}, "gap_eV": {"r²SCAN+rVV10": 5.2, "r²SCAN": 5.24, "PBEsol": 4.57, "HSE06": 6.38}}, "best-oriented polar": {"search": "PET-MAD relaxed 1 start, of which 0 kept this phase, and r²SCAN+rVV10 refined 1.", "not_found": "In r²SCAN+rVV10 it relaxed to a structure nearer to the Pbcn phase. It ended 0.25 Å rms from the pure Pbcn phase, with 0 atoms over 0.7 Å from its sites, and 30% of the way to the polar phase. That end lies at +54.0 meV per formula unit from the monoclinic phase."}}, "r²SCAN+rVV10_structure_of_the_polar_start's_end": {"cell_A": [[10.857, 0.0, 0.0], [0.0, 10.274, 0.0], [-1.613, -0.116, 9.941]], "fractional_positions": {"Si": "0.0303 0.0299 0.0259; 0.2195 0.4718 0.2534", "Hf": "0.0225 0.0271 0.5033; 0.9875 0.2726 0.2706; 0.9759 0.2687 0.7834; 0.0182 0.5266 0.0029; 0.0188 0.5282 0.5061; 0.9783 0.7803 0.2770; 0.9861 0.7847 0.7879; 0.2316 0.9750 0.2764; 0.2310 0.9734 0.7732; 0.2623 0.2291 0.0087; 0.2739 0.2329 0.4959; 0.2273 0.4745 0.7760; 0.2715 0.7213 0.0023; 0.2637 0.7169 0.4914; 0.5150 0.0211 0.0030; 0.5182 0.0180 0.5021; 0.4857 0.2708 0.2782; 0.4767 0.2707 0.7762; 0.5189 0.5180 0.9992; 0.5176 0.5116 0.5001; 0.4847 0.7707 0.2737; 0.4796 0.7689 0.7691; 0.7309 0.9836 0.2801; 0.7322 0.9900 0.7792; 0.7641 0.2308 0.0010; 0.7731 0.2309 0.5031; 0.7348 0.4805 0.2763; 0.7316 0.4836 0.7772; 0.7651 0.7309 0.0056; 0.7702 0.7328 0.5102", "O": "0.1823 0.0902 0.1104; 0.1126 0.1355 0.3656; 0.1913 0.0999 0.6124; 0.0842 0.1144 0.8880; 0.0675 0.4114 0.1689; 0.1656 0.3873 0.3913; 0.0586 0.4018 0.6669; 0.1372 0.3662 0.9137; 0.1981 0.5823 0.1199; 0.0972 0.6388 0.3690; 0.1914 0.5939 0.6128; 0.1108 0.6249 0.8708; 0.0516 0.9194 0.1593; 0.1390 0.8768 0.4085; 0.0584 0.9078 0.6665; 0.1526 0.8629 0.9103; 0.4332 0.1545 0.1125; 0.3613 0.1110 0.3638; 0.4387 0.1471 0.6152; 0.3465 0.1229 0.8685; 0.3019 0.3522 0.1866; 0.4191 0.3474 0.4370; 0.3092 0.3457 0.6674; 0.3862 0.3746 0.9194; 0.4451 0.6546 0.1080; 0.3309 0.5759 0.3558; 0.4386 0.6527 0.5975; 0.3607 0.6178 0.8609; 0.3062 0.8393 0.1686; 0.3902 0.8630 0.4137; 0.3060 0.8396 0.6635; 0.3957 0.8744 0.9120; 0.6896 0.0974 0.1111; 0.6108 0.1277 0.3634; 0.6895 0.0956 0.6050; 0.5981 0.1270 0.8664; 0.5602 0.4043 0.1682; 0.6517 0.3746 0.4128; 0.5603 0.4060 0.6743; 0.6390 0.3739 0.9159; 0.6930 0.5947 0.1086; 0.6021 0.6251 0.3630; 0.6906 0.5969 0.6104; 0.6085 0.6290 0.8636; 0.5568 0.9070 0.1707; 0.6414 0.8726 0.4157; 0.5592 0.9047 0.6689; 0.6478 0.8765 0.9163; 0.9479 0.1494 0.0927; 0.8636 0.1270 0.3599; 0.9406 0.1559 0.6119; 0.8307 0.1542 0.8423; 0.8166 0.3471 0.1668; 0.9033 0.3788 0.4107; 0.8111 0.3545 0.6641; 0.8884 0.3906 0.9155; 0.9435 0.6623 0.1107; 0.8541 0.6272 0.3673; 0.9438 0.6620 0.6158; 0.8596 0.6386 0.8656; 0.8047 0.8470 0.1712; 0.8891 0.8838 0.4184; 0.8113 0.8489 0.6817; 0.9190 0.9257 0.9235"}}, "notes_on_the_results": {"doubts": ["The cell that is listed as tetragonal is so only on average. It has distorted with the cell's own period, and only 0% of the Hf and Zr that could have eight bonds keep them. An undistorted tetragonal phase would lie higher.", "In PBEsol, the tetragonal phase distorted past our own limits for counting it as that phase. It ended 0.43 Å rms from the pure tetragonal phase, with 7 atoms over 0.7 Å from its sites, and 24% of the way to the antipolar phase.", "In LDA, the Pbcn phase relaxed to a structure nearer to the polar phase. It ended 0.24 Å rms from the pure polar phase, with 0 atoms over 0.7 Å from its sites, and 37% of the way to the Pbcn phase."]}, "run_times": ["one phase's search with PET-MAD, and its r²SCAN+rVV10 relaxations in our DFT code, 5 runs (96 atoms): 229 to 544 s each on 4 vCPUs (AMD EPYC).", "one phase's search with PET-MAD, and its r²SCAN+rVV10 relaxations in our DFT code, 5 runs (96 atoms): 185 to 500 s each on 8 vCPUs (AMD EPYC).", "tighter r²SCAN+rVV10 relaxations of the phases in our DFT code, 5 runs (96 atoms): 89 to 214 s each on 8 vCPUs (AMD EPYC, Intel Xeon).", "one phase's r²SCAN+rVV10 relaxations in our DFT code as a clamped film, with starts and steps from PET-MAD, 6 runs (96 atoms): 154 to 523 s each on 8 vCPUs (AMD EPYC, Intel Xeon).", "r²SCAN+rVV10 single points in our DFT code, with a search for lower electronic states and Bader charges (96 atoms): 1,960 s on 8 vCPUs (Intel Xeon).", "the phases, bands and saddle relaxed again in r²SCAN, in our DFT code, with steps from PET-MAD (96 atoms): 500 s on 8 vCPUs (AMD EPYC).", "tighter r²SCAN relaxations of the phases in our DFT code (96 atoms): 415 s on 8 vCPUs (Intel Xeon).", "r²SCAN single points in our DFT code, with a search for lower electronic states (96 atoms): 867 s on 8 vCPUs (Intel Xeon).", "the phases, bands and saddle relaxed again in PBEsol, in our DFT code, with steps from PET-MAD (96 atoms): 357 s on 8 vCPUs (Intel Xeon).", "tighter PBEsol relaxations of the phases in our DFT code (96 atoms): 302 s on 8 vCPUs (Intel Xeon).", "PBEsol single points in our DFT code, with a search for lower electronic states (96 atoms): 65 s on 8 vCPUs (Intel Xeon).", "the phases, bands and saddle relaxed again in LDA, in our DFT code, with steps from PET-MAD (96 atoms): 247 s on 8 vCPUs (AMD EPYC).", "tighter LDA relaxations of the phases in our DFT code (96 atoms): 108 s on 8 vCPUs (AMD EPYC).", "LDA single points in our DFT code, with a search for lower electronic states (96 atoms): 214 s on 8 vCPUs (Intel Xeon).", "HSE06 single points in our DFT code, with a search for lower electronic states (96 atoms): 1,627 s on 16 vCPUs (Intel Xeon)."]}